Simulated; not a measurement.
{"formula": "V3W2Cr4", "space_group": "P-3m1", "property": "electric field gradients and quadrupole couplings", "method": {"name": "r²SCAN", "program": "dft", "known_error": "In our tests on 74 crystals, 83 quadrupole couplings of various elements lay typically 10% from the measured ones, and within 25% four times in five, though small ones can be far off."}, "notes": ["The gradients are for atoms at rest. Vzz is the tensor's principal value of largest size. A coupling is the size of eQVzz/h, for the isotope's tabulated quadrupole moment Q (Stone, IAEA, INDC(NDS)-0833, 2021). A site's number counts its element's sites in the structure's order.", "Spin–orbit coupling is left out, which can move the gradients at and beside W. In our tests it moved some heavy elements' by next to nothing, and Bi's in Bi₂Se₃ by over half.", "We haven't compared a gradient at W with measurement, so the known error doesn't cover it.", "The remaining notes are on the crystal's structure and ground state.", "r²SCAN puts the magnetic metals Cr, Fe and Co too low in energy beside many of their compounds, so one that has been made can seem unstable, most of all where that element is among its competing phases."], "caution": "Some of these results are doubtful; see the notes after them.", "structure": {"cell": {"a": 4.175, "c": 7.718}, "sites": [["V", "1a", 0, 0, 0], ["V", "2d", "1/3", "2/3", 0.4373], ["W", "2d", "1/3", "2/3", 0.78], ["Cr", "2c", 0, 0, 0.339], ["Cr", "2d", "1/3", "2/3", 0.1112]], "relaxed_in": "r²SCAN", "starting_structure": "a calculated one from the Alexandria database"}, "values": {"sites": {"V1": {"Vzz_1e21_V_per_m2": 0.37, "asymmetry": 0.0, "Vzz_axis": "along c (towards a neighbouring Cr)", "isotope": "51V", "quadrupole_coupling_size_MHz": 0.465, "highest_NQR_line_MHz": 0.1}, "V2": {"Vzz_1e21_V_per_m2": -0.42, "asymmetry": 0.0, "Vzz_axis": "along c (along its bonds to Cr and W)", "isotope": "51V", "quadrupole_coupling_size_MHz": 0.526, "highest_NQR_line_MHz": 0.113}, "W": {"Vzz_1e21_V_per_m2": 1.11, "asymmetry": 0.0}, "Cr1": {"Vzz_1e21_V_per_m2": 0.53, "asymmetry": 0.0, "isotope": "53Cr", "quadrupole_coupling_size_MHz": 1.92, "highest_NQR_line_MHz": 0.96}, "Cr2": {"Vzz_1e21_V_per_m2": -0.16, "asymmetry": 0.0, "isotope": "53Cr", "quadrupole_coupling_size_MHz": 0.575, "highest_NQR_line_MHz": 0.287}}}, "ground_state": {"method": "r²SCAN", "program": "dft", "energy_above_hull_meV_per_atom": 80, "magnetic_order": "none"}, "notes_on_the_results": {"notes": ["By Löwdin's projections, V1's d orbitals hold 3.86 electrons, and dxy + dx²−y² − (dxz + dyz)/2 − dz² is +0.04, with z along the axis of Vzz; V2's d orbitals hold 3.94 electrons, and dxy + dx²−y² − (dxz + dyz)/2 − dz² is +0.02, with z along the axis of Vzz. These counts move charge from anions to cations, so they compare only between sites with like neighbours, and to about 0.03 electron. A positive imbalance makes Vzz more positive, but uneven p orbitals, which aren't counted, often outweigh it.", "At W, Cr1 and Cr2, a coarser mesh of k-points may change the gradient by up to a quarter, or by 0.04 × 10²¹ V/m² where it is small."]}, "run_times": {"this_property": ["r²SCAN single point with electric field gradients, 2 runs (9 atoms): 12 s (1,944 k-points) and 25 s (4,400 k-points) on 16 vCPUs (AMD EPYC).", "r²SCAN single point (9 atoms, 972 k-points): 35 s on 4 vCPUs (AMD EPYC).", "Together these used 12 vCPU-minutes."]}}